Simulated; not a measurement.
{"formula": "Tl2BaBe2F8", "space_group": "R-3m", "property": "spin–orbit splittings at the band edges", "method": {"name": "r²SCAN with spin–orbit coupling", "program": "dft", "known_error": "In our tests on 11 semiconductors with no atom heavier than tellurium, r²SCAN's split-off energies were typically 5% under the measured ones (in Carrier and Wei, arXiv:cond-mat/0403409), while its gaps are usually too narrow, and its spin splittings have had only one test against measurement (Sakano et al., arXiv:1205.3005)."}, "notes": ["The bands, and so the gap, were made self-consistent with spin–orbit coupling, with no atom moved.", "The crystal has an inversion, which with time reversal keeps every level twofold, so no band's spins are split.", "Coordinates of k are in the reciprocal axes of the conventional cell.", "The remaining notes are on the crystal's structure and ground state.", "Without spin–orbit coupling, the gap in r²SCAN+rVV10 of a halide of Tl or Pb is typically about 10% too narrow.", "With spin–orbit coupling a gap in r²SCAN+rVV10 is usually too narrow, so it needn't be nearer the real one than the gap without."], "caution": "The crystal's structure or ground state is in some doubt; see the notes after the results.", "values": {"r²SCAN_gap_without_the_coupling_eV": 5.48, "r²SCAN_gap_with_the_coupling_eV": 5.15, "valence_top_at": "near k = (0.12, 0.33, 0.92)", "conduction_bottom_at": "near k = (0.33, 0.33, 0.5)", "valence_spin_splitting_meV": 0, "valence_spin_splitting_coefficient_α_eV_Å": 0, "conduction_spin_splitting_meV": 0, "conduction_spin_splitting_coefficient_α_eV_Å": 0}, "structure": {"cell": {"a": 5.505, "c": 21.916}, "sites": [["Tl", "6c", 0, 0, 0.2036], ["Ba", "3a", 0, 0, 0], ["Be", "6c", 0, 0, 0.4019], ["F", "6c", 0, 0, 0.3309], ["F", "18h", 0.1531, 0.8469, 0.5747]], "relaxed_in": "r²SCAN+rVV10", "starting_structure": "a calculated one, made by putting other elements into a structure from the Materials Project or the Crystallography Open Database and relaxing it with the learned potential PET-OMat"}, "ground_state": {"method": "r²SCAN+rVV10", "program": "dft", "energy_above_hull_meV_per_atom": 6, "magnetic_order": "none"}, "notes_on_the_results": {"notes": ["Without the coupling, neither edge is a threefold level that lies clear of the other bands, so no split-off energy is given.", "The remaining notes are on the crystal's structure and ground state.", "The crystal's strongest bonds, judged by their lengths, formed layers before its relaxation, and now form a three-dimensional network."]}, "run_times": {"this_property": ["r²SCAN single point, 2 runs (13 atoms): 9 s (4×4×4 k-mesh) and 18 s (196 k-points) on 4 vCPUs (Intel Xeon).", "r²SCAN single point with band energies, 4 runs (13 atoms, 4×4×4 k-mesh): from 11 s (bands at 24 k-points) to 15 s (bands at 30 k-points) on 4 vCPUs (Intel Xeon), summing to 52 s.", "r²SCAN+SOC single point with band energies (13 atoms, 4×4×4 k-mesh, with a search for the band edges over many further k-points): 13 s on 16 vCPUs (Intel Xeon).", "Together these used 8.7 vCPU-minutes."]}}